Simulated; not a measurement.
{"formula": "Ce3Si2S8I", "space_group": "C2/c", "property": "a calculation that gave no result", "of": {"calculation": "an absorption spectrum", "settings": {"gap": "HSE06", "wavelength": 589, "thickness": 500}}, "method": {"name": "an absorption spectrum, for the crystal as relaxed in r²SCAN", "program": "dft"}, "notes": ["The remaining notes are on the crystal's structure and ground state.", "r²SCAN leaves the 4f electron of trivalent Ce at the Fermi level, which can make an insulator a metal. A partly filled 4f shell has several states in r²SCAN, and a calculation can end in one that is up to 0.1 eV per atom above the lowest.", "r²SCAN can choose the wrong magnetic order, or give one to a crystal that really has none."], "caution": "The crystal's structure or ground state is in some doubt; see the notes after the results.", "structure": {"cell": {"a": 16.064, "b": 7.899, "c": 10.93, "beta": 97.71}, "sites": [["Ce", "4e", 0, 0.0963, 0.25], ["Ce", "8f", 0.1985, 0.3765, 0.6817], ["Si", "8f", 0.16, 0.0363, 0.0302], ["S", "8f", 0.0691, 0.1528, 0.5448], ["S", "8f", 0.1451, 0.2437, 0.1463], ["S", "8f", 0.1501, 0.098, 0.8407], ["S", "8f", 0.2187, 0.4313, 0.4146], ["I", "4e", 0, 0.5137, 0.25]], "relaxed_in": "r²SCAN", "starting_structure": "a measured one from the Crystallography Open Database"}, "ground_state": {"method": "r²SCAN", "program": "dft", "energy_above_hull_meV_per_atom": 0, "magnetic_order": "ferrimagnetic"}, "notes_on_the_results": {"notes": ["The electrons settled in another state when the spectrum was calculated.", "The remaining notes are on the crystal's structure and ground state.", "Beside the open 4f shell of trivalent Ce, the gap in r²SCAN usually opens at the 4f levels, and one of this size was typically a third of HSE06's in our tests."]}, "run_times": {"this_calculation": ["r²SCAN single point with independent-particle optics, with its SCF unconverged, 4 runs (28 atoms, 64 k-points, spin-polarised): from 17 min (1 k-point for the optics, 114 empty bands) to 36 min (197 empty bands) on 16 vCPUs (AMD EPYC), summing to 95 min.", "r²SCAN single point with independent-particle optics (28 atoms, 64 k-points, 1 k-point for the optics, 114 empty bands, spin-polarised): 22 min on 32 vCPUs (AMD EPYC).", "Together these used 37 vCPU-hours."]}}